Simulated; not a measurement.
{"property": "adsorption energy", "adsorbate": "SiH2(NMe2)2", "adsorbate_name": "bis(dimethylamino)silane", "adsorbate_formula": "C4H14N2Si", "surface": "bare CoSi₂(111), ending in a Si–Co–Si trilayer", "series": ["Adsorption of the dimethylaminosilanes on bare CoSi₂(111), ending in a Si–Co–Si trilayer, changing the number of amino groups", "Adsorption of the disubstituted silanes, SiH2X2, on bare CoSi₂(111), ending in a Si–Co–Si trilayer, changing the group X", "Adsorption of SiH2(NMe2)2 on bare silicides and aluminides, changing the compound"], "definition": "The energy of the slab with one adsorbate, less those of the relaxed clean slab and the free adsorbate, so that a negative one means binding. It has no zero-point, thermal or spin–orbit term.", "method": "Plane-wave PAW DFT, with a dipole correction and Gaussian smearing of 0.2 eV, extrapolated to none. r²SCAN+rVV10 relaxed the slabs at a cutoff of 570 eV with a shifted 3×3 mesh. rev-vdW-DF2 and vdW-DF2 each relaxed the lowest structure and its references again, with no search of its own (so a looser form may be lower in it) and with the slab scaled to its own lattice, at 510 eV (570 for vdW-DF2). The free adsorbate is in a box, at Γ with 0.01 eV of smearing, relaxed from a conformer that the learned potential OrbMol chose. The DFT code's cutoffs are the middle of a smooth edge, and its single points have its search for lower electronic states. The slab's runs have no spin.", "slab": "The slab was cut from the bulk crystal, with 3 Si–Co–Si trilayers. The lowest is held at the bulk's places. Its cell has 54 Si and 27 Co, and one adsorbate on one side, which is 0.91 per nm².", "search": "The learned potential PET-MAD with D3 and another learned potential proposed poses from 240 starts and 48 further moves. DFT took a few steps in 8 trials, and went on to relax 3. The search was for the whole molecule, and didn't look for its reactions, whose products may lie much lower. Starts were put in contact, so a barrier may lie between the gas and a structure here.", "known_errors": "This sort of face wasn't checked against measurements. On others r²SCAN+rVV10 mostly bound small adsorbates too strongly, with mean errors of 23% for atoms, radicals and CO on bare metals, 31% for other molecules there and 41% on bare conducting compounds. Against the RPA on its own structures, on Cu, Ru, Mo and TiN, r²SCAN+rVV10 bound molecules more strongly by 0.42 eV on average (44%, in 38 cases), and atoms and radicals by 0.45 eV (12%, in 17). rev-vdW-DF2 did so by 21% and 13%. In 70 random cases, two searches that were at least as thorough as this one differed by over 0.05 eV in five (by up to 1.2 eV, or about 50%), and in a sixth only one of them found a minimum with the molecule whole. So a lower structure is missed in a few per cent or more. In 25 cases, 1.3 to 2 times the area moved the energy by 0.02 eV on average (1%), and 0.19 at most. On ten metallic faces two more held layers moved CO's and O's energies by 0.06 eV on average (2%), and by 0.13 at most.", "doubts": ["Some of these results are doubtful; see the notes after them."], "adsorption_energy_eV": {"r²SCAN+rVV10": -2.41, "rev-vdW-DF2": -2.09, "vdW-DF2": -0.79}, "agreement": "The 3 functionals agree on the sign. They span 1.62 eV, or 67% of r²SCAN+rVV10's value.", "in_r²SCAN+rVV10": {"geometry": {"about": "A bond here is a distance within 0.4 Å of the sum of two covalent radii, or 0.3 Å with H.", "binding": "Its Si is bonded to 1 Co of the surface; 2 of its N are each bonded to 1 Si of the surface.", "bonds_to_the_surface": {"adsorbate Si (which had bonds to 2 H and 2 N) to surface Co": {"ang": [2.36], "bond_index_ICOBI": [0.43]}, "adsorbate N (which had bonds to 2 C and 1 Si) to surface Si": {"ang": [1.85, 1.86], "bond_index_ICOBI": [0.63, 0.63]}}, "height_of_its_lowest_Si_over_the_outermost_Si_ang": 1.84, "its_most_changed_bonds_free_and_adsorbed_ang": {"Si–N": [[1.712, 2.052], [1.712, 2.049]], "C–N": [[1.446, 1.471], [1.446, 1.47], [1.448, 1.471], [1.448, 1.47]]}, "largest_move_in_the_slab_but_for_H_ang": {"Co": 0.23}, "shortest_distance_to_its_periodic_images_ang": 3.94}, "parts_of_the_energy_eV": {"straining_the_slab": 0.3, "straining_the_adsorbate": 4.67, "between_its_periodic_images_without_the_slab": -0.01, "joining_the_two_in_those_shapes": -7.37}, "rVV10's_term_within_the_whole_eV": -0.75, "bader_charges_e": {"net_on_the_adsorbate's_atoms": -0.84, "at_its_closest_bonds_before_and_after": {"adsorbate Si (which had bonds to 2 H and 2 N)": [3.02, 2.17], "surface Co": [-1.02, -1.05], "adsorbate N (which had bonds to 2 C and 1 Si)": [-1.54, -1.57], "surface Si": [0.41, 1.05]}}, "dipole_of_the_free_adsorbate_debye": 0.91, "work_function_clean_and_covered_eV": [5.33, 4.04], "d_band_centre_of_the_clean_site_from_the_fermi_level_eV": {"Co": -1.28}, "other_relaxed_structures": [{"binding": "2 of its N are each bonded to 1 Si of the surface.", "closest_bonds": ["adsorbate N (which had bonds to 2 C and 1 Si) to surface Si, 2.06 Å", "adsorbate N (which had bonds to 2 C and 1 Si) to surface Si, 2.06 Å"], "energy_from_the_same_zero_eV": -1.51}, {"binding": "It is split into C4H13N2Si (bonded to the surface's Co and Si) and H (bonded to the surface's Co). Within the adsorbate 1 Si–H bond opened.", "energy_from_the_same_zero_eV": -2.29}], "structure": {"about": "In Å, from the slab's nearest atom, with z along the outward normal.", "cell_ang": [[11.259, 0.0, 0.0], [-5.629, 9.75, 0.0], [0.0, 0.0, 29.0]], "adsorbate": ["Si 1.99 0.26 1.76", "H 1.98 -1.21 2.02", "H 1.99 1.13 2.97", "C 4.55 -1.02 2.62", "N 4.03 0.12 1.86", "C 4.56 1.37 2.43", "H 4.10 -1.94 2.25", "H 5.64 -1.09 2.52", "H 4.30 -0.89 3.68", "H 5.65 1.41 2.33", "H 4.13 2.23 1.93", "H 4.29 1.41 3.49", "C -0.59 -0.99 2.62", "N -0.06 0.14 1.85", "C -0.57 1.39 2.42", "H -1.68 -1.05 2.51", "H -0.15 -1.92 2.26", "H -0.34 -0.86 3.67", "H -0.13 2.25 1.91", "H -0.29 1.44 3.47", "H -1.66 1.45 2.32"], "nearest_atoms_of_the_slab": ["Si 0.00 0.00 0.00", "Si 3.98 0.00 0.01", "Co 2.00 1.02 -0.47", "Si -1.78 3.27 -0.15", "Si 5.76 3.27 -0.14", "Si 1.99 -3.24 -0.13", "Si 1.99 3.25 0.01", "Co 3.89 -2.16 -0.78", "Co 0.10 -2.16 -0.78", "Si -1.76 -3.28 -0.07", "Si 5.75 -3.28 -0.07", "Co -1.78 1.11 -0.86", "Co 5.77 1.11 -0.85", "Co 0.13 4.31 -0.68", "Co 3.86 4.31 -0.68", "Si 0.17 2.14 -1.44", "Si 3.82 2.14 -1.44", "Si 2.00 -1.08 -1.44", "Si 7.62 0.02 -0.16"]}}, "as_the_other_functionals_relaxed_it": {"rev-vdW-DF2": {"lattice_longer_by_percent": 0.8, "bond_from_its_Si_to_Co_ang": 2.37}, "vdW-DF2": {"lattice_longer_by_percent": 3.1, "bond_from_its_Si_to_Co_ang": 2.4}}, "orbital_levels_from_the_vacuum_eV": {"about": "An empty level within 1.2 eV of the vacuum is left out.", "r²SCAN+rVV10": {"free_adsorbate": {"highest_filled": -5.19}}}, "notes_on_the_results": {"doubts": ["It counts as whole, but has 2 Si–N bonds stretched by over 18%, and so has gone part of the way to a reaction."]}, "runs_below": "They are those on the slab with its adsorbate, and any that ran out of memory. The references' had like inputs, and are left out with their warnings. The first steps were stopped after six on purpose, which the DFT code can call a failure.", "run_times": ["relaxations with a learned potential, and not DFT (102 atoms): 42 s on one shared H100.", "search for poses with the learned potential PET-MAD-S 1.6.0 and D3 (102 atoms): 1,490 s on 16 vCPUs (AMD EPYC).", "r²SCAN+rVV10 first steps from several poses in the DFT code, 2 runs (102 atoms): 1,225 to 1,800 s each on 8 vCPUs (AMD EPYC, Intel Xeon).", "r²SCAN+rVV10 relaxation, 3 runs (102 atoms): 243 to 703 s each on 8 vCPUs (AMD EPYC, Intel Xeon).", "r²SCAN+rVV10 single point, 3 runs (102 atoms): 261 to 605 s each on 8 vCPUs (AMD EPYC).", "rev-vdW-DF2 relaxation (102 atoms): 682 s on 8 vCPUs (Intel Xeon).", "rev-vdW-DF2 single point (102 atoms): 88 s on 8 vCPUs (AMD EPYC).", "vdW-DF2 relaxation (102 atoms): 331 s on 8 vCPUs (AMD EPYC).", "vdW-DF2 single point (102 atoms): 91 s on 8 vCPUs (AMD EPYC)."]}